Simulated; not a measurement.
{"formula": "KCaAlF6", "space_group": "Imma", "property": "band gap", "method": {"name": "HSE06, without phonons or spin–orbit coupling, but for the values that name the coupling", "program": "dft"}, "notes": ["HSE06's band edges were sought on its k-mesh, at points where the ground state's bands lie at or near their edges, and where its own levels pointed to a narrower gap. So a place that symmetry doesn't fix is usually taken from those bands, and is only rough.", "Coordinates of k are in the reciprocal axes of the conventional cell."], "structure": {"cell": {"a": 7.075, "b": 7.458, "c": 9.646}, "sites": [["K", "4e", 0, 0.25, 0.5945], ["Ca", "4a", 0, 0, 0], ["Al", "4c", 0.25, 0.25, 0.25], ["F", "4e", 0, 0.25, 0.2013], ["F", "4e", 0, 0.25, 0.8798], ["F", "16j", 0.2202, 0.0813, 0.3791]], "relaxed_in": "r²SCAN", "starting_structure": "a calculated one from the Alexandria database"}, "values": {"band_gap_eV": 9.17, "gap_type": "indirect", "valence_top_at": "near k = (0, 0.61, 0)", "conduction_bottom_at": "Γ", "least_direct_gap_eV": 9.28, "least_direct_gap_at": "Γ", "band_gap_with_spin_orbit_eV": 9.17}, "ground_state": {"method": "r²SCAN", "program": "dft", "energy_above_hull_meV_per_atom": 27, "band_gap_eV": 7.82, "magnetic_order": "none"}, "notes_on_the_results": {"notes": ["Spin–orbit coupling doesn't change the gap in r²SCAN on this structure, and so is taken not to change HSE06's."], "on_the_method": {"known_error": "In our tests on 19 halides to which it gave over 6 eV, HSE06 was 2 eV narrower than the measured gap on average."}}, "run_times": {"this_property": ["HSE06 single point with band energies (18 atoms, 3×3×3 k-mesh, bands at 6 k-points): 13 s on 16 vCPUs (Intel Xeon).", "r²SCAN+SOC single point with band energies (18 atoms, 45 k-points, with a search for the band edges over many further k-points): 17 s on 16 vCPUs (AMD EPYC).", "Together these used 8.0 vCPU-minutes.", "Of these, the runs added for a study of the band edges with spin–orbit coupling (methods run: r²SCAN+SOC) used 4.5 vCPU-minutes.", "A calculation may also rest on runs that weren't added for it."]}}